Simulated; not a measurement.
{"material": "amorphous SiO₂/largely crystalline HfO₂ with an oxide layer of 75% Eu and 25% Ga", "family": "dipole layers between amorphous silica and largely crystalline hafnia", "design": {"dopant": "Ga", "codopant": "Eu", "share": 75}, "added_cations_1e14_per_cm2": {"Eu": 5.44, "Ga": 1.81}, "method": "Learned potentials made this structure. NEP89 quenched the two films, and PET-MAD relaxed them, and then, with every mass set to 25 u, melted the middle of the stack at 5000 K, held it at 3200 K for 4.5 ps, cooled it to 1400 K in 9 ps and then to 100 K, and relaxed it. r²SCAN in VASP at 420 eV (PAW, Γ point, dipole correction) then relaxed it for up to 12 steps, towards 0.12 eV/Å. Atoms tagged 0 stayed where the potentials put them, and those tagged 2 moved as one body. A threshold shift is the vacuum step of a blank, which is the same stack with a layer of HfO₂, less this stack's. The learned potential is poor for open 4f shells, so it melted Y in place of Eu, and only the DFT relaxation tells the two apart. There Eu is trivalent, with its 4f electrons held in the core, so their levels are left out of the gap. Our DFT code has no PAW file of Eu, Gd or Yb with 4f in the core, so VASP calculated these cells. The undoped ones are our DFT code's.", "check_against_measurements": "This method missed its check: for six elements, differences between mean shifts were 0.32 V off, where 0.25 was allowed and predicting no change gives 0.44. That supports a large change's direction, and not its size. The other quantities are unchecked. No measured shift was compared for Eu. No measured shift was compared for Ga.", "limits": "There is no silicon channel, gate metal or fixed charge, and the layer was put at the interface by hand. The potentials have no explicit long-range electrostatics. PET-MAD's energies favour large dipoles more than r²SCAN's do, so it probably exaggerates differences between layers. The slab's free faces can set its gap. The melt's height is fixed by an assumed volume for each oxide, which the added thickness mostly repeats.", "note": "This is one small glass. Its step scatters from glass to glass by 0.6 to 1.2 V, depending on the layer, so only the mean of many is a prediction. A state's shares are of its weight inside VASP's PAW spheres, and another division would give other shares.", "zero_of_the_shifts": "The blank only adds HfO₂ to HfO₂, which should shift nothing, yet its vacuum step lies 0.26 ± 0.05 V from that of the stack with no layer, for an unknown cause. So the zero of these shifts is unsure by about that much, and those from the blank were mostly more negative than the measured ones.", "threshold_shift_of_all_cells_V": {"mean": -0.338, "standard_error": 0.074, "cells": 128, "mean_from_the_stack_with_no_layer": -0.073}, "r2SCAN": {"vacuum_step_hafnia_less_silica_eV": -0.019, "slab_gap_eV": 3.787, "highest_filled_state_shares": {"Si": 0.0, "O": 0.9, "Hf": 0.01, "Eu": 0.09, "Ga": 0.0}, "lowest_empty_state_shares": {"Si": 0.36, "O": 0.57, "Hf": 0.0, "Eu": 0.07, "Ga": 0.0}, "threshold_shift_V": -2.064, "largest_force_left_eV_per_angstrom": 0.251, "dopants": {"Eu": {"effective_coordination_number": 5.4, "oxygen_bond_angstrom": 2.311, "share_of_its_oxygens_on_Si": 0.54, "share_of_its_oxygens_on_Hf": 0.54}, "Ga": {"effective_coordination_number": 4.39, "oxygen_bond_angstrom": 1.873, "share_of_its_oxygens_on_Si": 0.14, "share_of_its_oxygens_on_Hf": 0.86}}, "Si_O_Si_bridges": 40, "oxygens_on_one_Si": 15, "O_O_bonds": 0}, "structure_from_the_learned_potentials": {"cell_angstrom": [10.5, 10.5, 29.0], "elements": "Si Si Si O O Si O Si O O O O O Si O Si O Si O O O Si O O Si O O O O O Si Si Si O Si Si O Si O O O O Si O Si O O O O O Si Si O O O Si Si O O O Si O O Si O O O O O O O O Hf O O O Hf O O O O O O O O O O O Hf Hf O O O O Hf O Hf Hf Hf Hf Hf O O O O Hf O Hf O Hf Hf O O O O Hf O O Hf O Hf Hf Hf O O Hf Hf O Hf Hf O O O O Hf O O O O O O O O O O Eu O Ga O Eu O O Eu O Ga O Eu Eu O O O O Eu O", "tags": "10000010011110101010001000001111110011000001101000111111111011110110100012221221221222211111122111212121121212221121112221122111221221211122122111111111111111111111", "positions_angstrom": [[4.349, 5.759, 11.858], [4.351, 6.326, 8.764], [2.448, 8.462, 7.915], [2.838, 4.144, 6.075], [7.627, 9.33, 5.217], [5.653, 1.527, 7.664], [5.132, 0.738, 8.978], [7.677, 0.293, 5.912], [6.146, 0.677, 6.345], [10.105, 0.016, 14.191], [8.691, 8.482, 11.854], [3.879, 6.069, 10.305], [4.018, 7.264, 12.559], [7.079, 5.138, 6.017], [0.576, 0.454, 11.15], [1.261, 4.443, 6.325], [10.359, 3.889, 10.208], [0.442, 7.311, 6.266], [4.173, 9.264, 10.725], [1.574, 8.473, 6.532], [0.241, 3.421, 5.524], [9.214, 2.897, 5.84], [9.0, 5.762, 12.221], [8.537, 1.519, 5.181], [8.112, 7.9, 5.847], [5.745, 7.101, 8.606], [7.882, 7.853, 7.468], [10.353, 6.924, 7.716], [7.263, 0.316, 12.656], [1.687, 2.856, 12.031], [0.104, 7.88, 9.103], [10.408, 0.453, 9.714], [8.875, 6.99, 11.213], [10.342, 7.043, 10.46], [7.291, 6.694, 8.457], [4.309, 4.074, 6.754], [6.236, 8.443, 11.946], [1.363, 8.7, 16.307], [3.362, 9.729, 8.263], [4.557, 2.524, 7.066], [8.149, 4.062, 5.456], [8.451, 0.153, 7.329], [8.473, 1.536, 8.198], [0.774, 1.658, 8.833], [3.897, 10.44, 9.659], [7.405, 5.312, 7.609], [1.658, 8.185, 9.273], [3.285, 7.091, 7.829], [7.002, 2.208, 8.268], [9.685, 7.836, 5.413], [4.669, 8.739, 12.195], [6.742, 1.495, 13.761], [7.931, 6.717, 9.909], [3.284, 4.927, 12.793], [7.585, 2.844, 13.665], [7.458, 9.183, 12.699], [1.885, 1.317, 11.666], [8.967, 1.206, 9.675], [7.564, 8.738, 14.259], [4.376, 4.826, 8.188], [1.129, 0.433, 14.386], [5.847, 5.291, 12.023], [2.16, 0.642, 13.13], [0.359, 3.249, 8.899], [0.984, 4.418, 7.944], [3.007, 1.016, 10.505], [4.426, 9.609, 13.48], [9.368, 2.627, 7.438], [8.458, 6.304, 15.226], [7.318, 6.586, 5.283], [1.026, 5.926, 5.687], [5.529, 4.662, 5.828], [1.178, 9.736, 19.67], [3.829, 6.352, 21.997], [6.316, 1.106, 23.756], [3.829, 9.852, 21.998], [6.602, 2.958, 19.735], [6.359, 6.353, 21.799], [1.112, 6.348, 21.82], [7.742, 4.532, 19.756], [6.315, 4.604, 23.753], [3.517, 1.098, 23.816], [7.644, 1.137, 19.285], [8.756, 8.1, 23.819], [1.071, 4.599, 23.776], [6.316, 8.109, 23.749], [9.086, 2.845, 22.004], [7.861, 6.463, 17.885], [6.387, 9.845, 19.676], [1.186, 6.41, 19.646], [1.95, 7.234, 15.969], [0.46, 4.562, 20.149], [3.592, 4.482, 15.993], [6.358, 9.859, 21.795], [2.368, 6.35, 23.399], [5.212, 1.154, 20.161], [9.167, 8.008, 18.288], [6.767, 7.042, 16.222], [10.203, 1.097, 22.299], [8.641, 9.994, 15.524], [7.609, 9.85, 23.384], [5.823, 5.834, 14.93], [1.113, 9.85, 21.818], [5.051, 10.042, 18.109], [5.184, 4.638, 20.075], [2.368, 2.848, 23.399], [9.998, 9.875, 18.474], [10.2, 4.597, 22.302], [5.212, 8.128, 20.097], [7.609, 6.35, 23.386], [2.368, 9.85, 23.4], [9.085, 9.848, 22.002], [10.333, 7.98, 20.136], [10.452, 1.114, 20.248], [6.36, 2.848, 21.796], [1.243, 2.72, 19.722], [2.418, 0.834, 19.466], [5.451, 2.907, 18.071], [7.608, 2.847, 23.385], [3.516, 8.1, 23.816], [4.947, 4.602, 22.28], [4.151, 4.59, 17.944], [6.693, 6.249, 19.604], [1.113, 2.844, 21.817], [3.831, 2.851, 22.0], [10.404, 6.078, 15.7], [4.03, 1.366, 18.334], [2.909, 3.17, 18.693], [4.946, 8.103, 22.278], [4.948, 1.102, 22.279], [2.368, 8.132, 19.964], [1.072, 8.101, 23.776], [8.755, 4.597, 23.817], [4.842, 8.053, 16.073], [10.202, 8.1, 22.301], [2.831, 5.947, 18.58], [1.916, 9.771, 15.215], [10.176, 4.217, 15.977], [1.072, 1.101, 23.776], [8.758, 1.096, 23.818], [7.705, 8.892, 16.964], [9.086, 6.349, 22.007], [3.515, 4.601, 23.814], [3.762, 1.37, 16.349], [0.864, 5.775, 13.993], [4.911, 10.198, 15.455], [1.232, 1.899, 15.144], [9.332, 1.089, 18.546], [6.937, 0.644, 15.182], [3.363, 2.782, 14.572], [10.224, 8.515, 16.19], [9.151, 1.166, 16.596], [7.348, 4.982, 13.566], [0.101, 6.575, 17.928], [10.385, 2.51, 16.295], [0.079, 2.47, 18.147], [3.644, 6.417, 14.764], [3.868, 7.974, 18.313], [5.132, 1.814, 13.836], [10.1, 9.464, 9.098], [1.983, 9.22, 17.707], [5.436, 6.245, 17.913], [0.86, 4.88, 12.075], [7.683, 8.257, 19.702]]}, "structure_after_r2SCAN": {"cell_angstrom": [10.5, 10.5, 29.0], "elements": "Si Si Si O O Si O Si O O O O O Si O Si O Si O O O Si O O Si O O O O O Si Si Si O Si Si O Si O O O O Si O Si O O O O O Si Si O O O Si Si O O O Si O O Si O O O O O O O O Hf O O O Hf O O O O O O O O O O O Hf Hf O O O O Hf O Hf Hf Hf Hf Hf O O O O Hf O Hf O Hf Hf O O O O Hf O O Hf O Hf Hf Hf O O Hf Hf O Hf Hf O O O O Hf O O O O O O O O O O Eu O Ga O Eu O O Eu O Ga O Eu Eu O O O O Eu O", "tags": "10000010011110101010001000001111110011000001101000111111111011110110100012221221221222211111122111212121121212221121112221122111221221211122122111111111111111111111", "positions_angstrom": [[4.4, 5.71, 11.752], [4.351, 6.326, 8.764], [2.448, 8.462, 7.915], [2.838, 4.144, 6.075], [7.627, 9.33, 5.217], [5.653, 1.527, 7.664], [5.144, 0.719, 8.97], [7.677, 0.293, 5.912], [6.146, 0.677, 6.345], [10.14, -0.536, 14.01], [8.765, 8.318, 11.72], [3.841, 6.111, 10.266], [4.15, 7.167, 12.547], [7.079, 5.138, 6.017], [0.564, 0.439, 11.085], [1.261, 4.443, 6.325], [10.577, 3.663, 10.24], [0.442, 7.311, 6.266], [4.123, 9.222, 10.711], [1.574, 8.473, 6.532], [0.241, 3.421, 5.524], [9.214, 2.897, 5.84], [9.108, 5.594, 12.168], [8.537, 1.519, 5.181], [8.112, 7.9, 5.847], [5.745, 7.101, 8.606], [7.882, 7.853, 7.468], [10.353, 6.924, 7.716], [7.372, 0.125, 12.455], [1.837, 2.577, 12.347], [0.113, 7.845, 9.108], [10.403, 0.402, 9.655], [8.969, 6.813, 11.157], [10.418, 6.904, 10.395], [7.291, 6.694, 8.457], [4.309, 4.074, 6.754], [6.268, 8.355, 11.658], [1.39, 8.275, 16.229], [3.362, 9.729, 8.263], [4.557, 2.524, 7.066], [8.149, 4.062, 5.456], [8.451, 0.153, 7.329], [8.473, 1.536, 8.198], [0.783, 1.539, 8.688], [3.911, 10.414, 9.654], [7.405, 5.312, 7.609], [1.653, 8.222, 9.271], [3.285, 7.091, 7.829], [7.002, 2.208, 8.268], [9.685, 7.836, 5.413], [4.74, 8.648, 12.122], [6.943, 1.242, 13.64], [7.993, 6.577, 9.868], [3.279, 4.854, 12.569], [7.93, 2.505, 13.535], [7.496, 9.003, 12.49], [1.92, 1.114, 11.699], [8.988, 1.202, 9.66], [7.524, 8.45, 14.016], [4.376, 4.826, 8.188], [1.167, -0.126, 14.241], [5.875, 5.155, 11.813], [2.183, 0.156, 12.988], [0.434, 3.144, 8.834], [0.984, 4.418, 7.944], [3.003, 0.994, 10.472], [4.628, 9.54, 13.41], [9.368, 2.627, 7.438], [8.469, 5.89, 15.161], [7.318, 6.586, 5.283], [1.026, 5.926, 5.687], [5.529, 4.662, 5.828], [1.066, 9.232, 19.509], [3.744, 5.786, 21.822], [6.231, 0.54, 23.581], [3.744, 9.286, 21.824], [6.504, 2.362, 19.578], [6.273, 5.786, 21.625], [1.026, 5.782, 21.646], [7.614, 3.948, 19.575], [6.23, 4.037, 23.579], [3.431, 0.532, 23.642], [7.542, 0.573, 19.098], [8.671, 7.534, 23.645], [0.985, 4.033, 23.602], [6.231, 7.543, 23.575], [9.0, 2.279, 21.83], [7.775, 5.908, 17.81], [6.284, 9.281, 19.541], [1.063, 5.839, 19.508], [2.115, 6.829, 16.242], [0.328, 4.003, 20.007], [3.53, 4.005, 15.921], [6.273, 9.293, 21.621], [2.282, 5.783, 23.225], [5.114, 0.594, 20.005], [9.05, 7.473, 18.18], [6.688, 6.442, 16.158], [10.118, 0.531, 22.125], [8.713, 9.443, 15.344], [7.524, 9.284, 23.209], [5.819, 5.286, 14.811], [1.027, 9.284, 21.644], [4.994, 9.493, 17.982], [5.088, 4.07, 19.923], [2.282, 2.282, 23.225], [9.873, 9.319, 18.332], [10.115, 4.031, 22.127], [5.116, 7.563, 19.951], [7.523, 5.784, 23.212], [2.282, 9.283, 23.226], [9.0, 9.282, 21.828], [10.207, 7.417, 19.979], [10.33, 0.582, 20.064], [6.275, 2.282, 21.622], [1.134, 2.179, 19.56], [2.32, 0.329, 19.453], [5.318, 2.318, 17.962], [7.523, 2.28, 23.211], [3.431, 7.533, 23.641], [4.862, 4.036, 22.106], [4.052, 4.009, 17.872], [6.571, 5.664, 19.47], [1.028, 2.278, 21.643], [3.746, 2.285, 21.826], [10.372, 5.63, 15.679], [3.898, 0.782, 18.231], [2.771, 2.566, 18.474], [4.861, 7.537, 22.103], [4.863, 0.536, 22.105], [2.192, 7.594, 19.724], [0.987, 7.535, 23.602], [8.669, 4.03, 23.643], [4.909, 7.523, 15.918], [10.116, 7.534, 22.127], [2.741, 5.31, 18.588], [1.939, 9.14, 14.972], [10.268, 3.719, 15.662], [0.987, 0.535, 23.602], [8.673, 0.53, 23.644], [7.66, 8.336, 16.734], [9.001, 5.783, 21.833], [3.43, 4.035, 23.64], [3.822, 0.785, 16.224], [1.071, 5.638, 14.09], [5.248, 9.703, 15.481], [1.255, 1.275, 15.098], [9.254, 0.565, 18.367], [7.15, 0.319, 15.004], [3.432, 2.23, 14.532], [10.27, 7.999, 16.049], [9.205, 0.587, 16.431], [7.389, 4.609, 13.382], [-0.02, 6.022, 17.781], [10.357, 2.006, 16.11], [-0.044, 2.017, 17.984], [3.563, 5.985, 14.695], [3.73, 7.416, 18.11], [5.387, 1.727, 13.718], [10.044, 9.404, 9.099], [1.92, 9.027, 17.562], [5.34, 5.66, 17.765], [1.005, 4.654, 12.146], [7.57, 7.732, 19.535]]}, "run_times": ["melt and quench of 2 cells with the learned potential PET-MAD, 64 runs (164 atoms): 2,820 to 4,438 s each on 4 vCPUs (AMD EPYC, Intel Xeon).", "r²SCAN relaxation in VASP, 128 runs (164 atoms): 998 to 4,667 s each on 16 vCPUs (AMD EPYC, Intel Xeon).", "HSE06 single point in VASP, 4 runs (164 atoms): 1,735 to 1,908 s each on 16 vCPUs (AMD EPYC, Intel Xeon)."]}